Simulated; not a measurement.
{"formula": "CsAuCl3", "space_group": "I4/mmm", "property": "the band gap in the modified Becke–Johnson potential, a semilocal stand-in for a hybrid", "method": {"name": "the mBJ potential, starting from the crystal as relaxed in r²SCAN+rVV10", "program": "VASP 6.6.1", "run_in": "mBJ", "in_general": "Tran and Blaha's potential (2009) is made for gaps. It is self-consistent on the ground state's structure and magnetic order, without spin–orbit coupling. In our tests against measured gaps, it erred by 0.2 eV without bias for 29 common s–p semiconductors, where r²SCAN was 0.55 too low. mBJ averaged 0.7 too low for wide-gap insulators, 0.4 for empty d shells and 1.3 for copper(I). Open d shells can be far off. VASP gives the potential and its levels, and our own scripts find the band edges.", "caveats": ["The authors of mBJ fitted its two parameters to the measured band gaps of 23 solids, and this crystal may have been among them."]}, "values": {"band_gap_in_mBJ_in_eV": 0.42, "excess_of_the_least_direct_gap_over_the_band_gap_in_mBJ_in_eV": 0.05}, "structure": {"cell": {"a": 7.342, "c": 10.799}, "sites": [["Cs", "4d", 0, 0.5, 0.25], ["Au", "2a", 0, 0, 0], ["Au", "2b", 0, 0, 0.5], ["Cl", "4e", 0, 0, 0.2143], ["Cl", "8h", 0.2744, 0.2744, 0]], "relaxed_in": "r²SCAN+rVV10", "starting_structure": "a measured one from the Crystallography Open Database"}, "notes_on_the_results": {"notes": ["Band gap in mBJ, by VASP, on the structure that r²SCAN+rVV10 gave: 0.42 eV, indirect, from a point near k = (0.39, 0, 0) to the zone-boundary point k = (0.5, 0, 0.5). The least direct gap is 0.47 eV, at a point near k = (0.46, 0, 0). Here k is in the reciprocal axes of the conventional cell.", "The potential's strength c, which follows from the cell's mean of |∇ρ|/ρ, is 1.35. Becke and Johnson's own potential has c = 1.", "Band gap in r²SCAN+rVV10 itself, by our DFT code in the ground state: 0.55 eV, indirect, from a point near k = (0.4, 0, 0) to a point near k = (0.5, 0, 0)."]}, "run_times": {"this_calculation": ["VASP, mBJ ground state and band-edge search (10 atoms, 75 k-points): 5.3 min on 16 vCPUs (AMD EPYC)."]}}